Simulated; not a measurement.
{"formula": "Sn2P2S6", "space_group": "Pc", "property": "relaxed structure and ground state", "method": {"name": "rev-vdW-DF2", "program": "VASP 6.6.1", "in_general": "The crystal is relaxed with density functional theory in VASP, a plane-wave PAW code, using rev-vdW-DF2, a nonlocal van der Waals functional, with spin. DFT starts from a learned potential's guess (PET-MAD or PET-OMat) where that lies near the starting structure, and from the starting structure too where the guess goes far. A few collinear magnetic orders are tried wherever a moment survives, and the relaxation keeps the starting symmetry unless such an order lowers it. All this is at 0 K, for perfectly ordered crystals, without zero-point energy, spin–orbit coupling or a Hubbard U. VASP gives the energies, forces and stresses, and our own optimiser moves the atoms and the cell, with the stress corrected for the finite cutoff."}, "notes": ["Its formula, as written here, counts as 2 formula units."], "values": {"volume_Å3_per_atom": 22.94, "density_g_per_cm3": 3.56, "formation_energy_eV_per_atom": -0.407, "band_gap_eV": 1.73, "least_direct_gap_eV": 1.92, "magnetic_order": "none"}, "structure": {"cell": {"a": 6.578, "b": 7.466, "c": 11.293, "beta": 124.19}, "sites": [["Sn", "2a", 0, 0.1215, 0], ["Sn", "2a", 0.4421, 0.3682, 0.5037], ["P", "2a", 0.0696, 0.3632, 0.6568], ["P", "2a", 0.3296, 0.1432, 0.7907], ["S", "2a", 0.1045, 0.0548, 0.2786], ["S", "2a", 0.3012, 0.4447, 0.1661], ["S", "2a", 0.4832, 0.0597, 0.684], ["S", "2a", 0.5708, 0.2461, 0.9895], ["S", "2a", 0.8316, 0.2498, 0.4607], ["S", "2a", 0.9045, 0.4487, 0.7548]], "relaxed_in": "rev-vdW-DF2", "starting_structure": "a measured one from the Crystallography Open Database", "before_relaxation": {"space_group": "Pc", "cell": {"a": 6.513, "b": 7.488, "c": 11.31, "beta": 124}, "sites": [["Sn", "2a", 0, 0.1144, 0], ["Sn", "2a", 0.4363, 0.3755, 0.5009], ["P", "2a", 0.0682, 0.3608, 0.6566], ["P", "2a", 0.322, 0.1447, 0.7904], ["S", "2a", 0.0979, 0.052, 0.278], ["S", "2a", 0.2975, 0.4483, 0.1672], ["S", "2a", 0.4813, 0.0633, 0.6877], ["S", "2a", 0.5606, 0.2437, 0.9879], ["S", "2a", 0.8361, 0.2511, 0.4628], ["S", "2a", 0.8992, 0.4462, 0.7518]]}}, "measured": ["Measured at an unlisted temperature: a = 6.513 Å, b = 7.488 Å, c = 11.310 Å and β = 124.00° (Zeitschrift für Naturforschung B 29, 312, 1974; COD 7222638). The relaxed volume is 0.3% larger. In the measured cell, the relaxed fractional coordinates put every atom within 0.06 Å of its measured place."], "notes_on_the_results": {"notes": ["Relaxed Sn₂P₂S₆ (its formula unit is taken as SnPS₃): space group Pc, 20 atoms in the primitive cell, 22.94 Å³ per atom, 3.56 g/cm³", "Neighbours: Sn1 has 7 S at 2.86 to 3.30 Å [1 more S at 3.47 Å]. Sn2 has 8 S at 2.82 to 3.43 Å [1 more S at 3.87 Å]. P1 and P2 have 3 S at 2.04 to 2.06 Å and 1 P at 2.24 Å. S1 has 1 P at 2.04 Å and 3 Sn (1 at 2.86, 1 at 3.22 and 1 at 3.24 Å). S2, S4 and S5 have 1 P at 2.04 to 2.05 Å and 2 Sn at 2.84 to 3.03 Å. S3 has 1 P at 2.06 Å and 3 Sn (1 at 2.97, 1 at 2.98 and 1 at 3.30 Å). S6 has 1 P at 2.04 Å and 2 Sn at 2.82 and 3.33 Å. The shortest Sn–P distance is 3.37 Å.", "DFT ends in this structure both from the starting structure and from a learned potential's guess.", "Formation energy: −0.407 eV per atom, from grey Sn (space group Fd-3m), black P (space group Cmce; measured enthalpies usually start from red P or else from white P, which lies higher) and orthorhombic S₈ (space group Fddd).", "Magnetism: no moments survive from a start with parallel spins.", "Band gap (rev-vdW-DF2): 1.73 eV, indirect, from a point near k = (0, 0.33, 0) to a point near k = (0.5, 0.29, 0). The least direct gap is 1.92 eV, at a point near k = (0.43, 0.04, −0.71). Here k is in the reciprocal axes of the conventional cell."]}, "run_times": {"this_calculation": ["VASP, rev-vdW-DF2 single point, 2 runs (20 atoms, 12 k-points, spin-polarised, light settings): 62 to 77 s each on 32 vCPUs.", "The learned potential PET-OMat, finite-difference Hessian to precondition DFT's relaxation, 3 runs (20 atoms): 9 to 17 s each on 4 vCPUs, summing to 37 s.", "VASP, rev-vdW-DF2 relaxation, 3 runs (20 atoms): from 3.3 min (8 k-points, 5 steps) to 5.1 min (12 k-points, 7 steps) on 32 vCPUs, summing to 13 min.", "VASP, rev-vdW-DF2 single point with band energies (20 atoms, 24 k-points, bands at 139 k-points): 6.6 min on 32 vCPUs (Intel Xeon).", "Together these used 12 vCPU-hours."]}}